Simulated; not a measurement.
{"film": "amorphous In–Ga–Zn oxide (In:Ga:Zn = 3:1:1)", "defect": "an added water molecule", "series": "Water molecules in amorphous In–Ga–Zn oxide (In:Ga:Zn = 3:1:1), from site to site", "method": "Plane-wave PAW DFT in our DFT code, at the one k-point (¼, ¼, ¼) and at the film's own fixed lattice. r²SCAN found the structures, with the middle of a smooth cutoff at 330 eV in the searches and then at 540 eV. HSE06, DD-PBE0 and HISS are single points at those structures, at 510 eV. DD-PBE0 has 1/ε∞ = 0.26 of exact exchange, by the film's calculated ε∞, and HISS is a double range-separated hybrid. An even number of electrons was relaxed without spin, and then tested for a lower magnetic state in r²SCAN, but not in the hybrids. \"HSE06, relaxed\" is no single point, but has each structure converged again in HSE06. At each charge DFT relaxed starting structures about the site. Where a first round of those gave a form of the wanted sort, with an even number of electrons, a learned potential proposed more. The lowest form of that sort was taken, which needn't be the lowest in the cell. Where hops were searched, it then settled, step by step, into any lower minimum that it reaches with its charge kept, either over less than 0.2 eV or, if that minimum is no hop away, by a way no higher than its lowest hop. The film wasn't annealed about it. Only the neutral molecule was searched, whole or split into two hydroxyls. For those, each H in turn was also tried on every O within 6 Å of the chosen one, so they needn't be neighbours. The first starts lay within about 3.5 Å of the chosen O, and were followed wherever they relaxed to. No dispersion correction was added, which would lower a molecule's energy in the film. Its turning and rattling are treated as harmonic vibrations, which is crude in a wide void. A formation energy counts from the free molecule at rest. The edges are from a 2×2×2 mesh through Γ. Electrons that spread over more than a quarter of the atoms are the band's, and give no value. Atoms' charges and spins, lengths and harmonic wavenumbers are r²SCAN's, the last with all but the defect's own atoms held. A free energy adds the ideal gases, those atoms' modes and an O₂'s spin states, less the chosen O's three modes for each O of the film that those atoms include or replace, and no other change in the film's vibrations or edges. To see whether the glass itself had relaxed, each of r²SCAN's forms was undone and relaxed, which can miss a gain. A form one hop away wasn't, and may include one. It's the end of a hop that was recorded, and others may end lower. In, Ga and Zn count as bonded to O, F or N within 2.65, 2.35 and 2.5 Å, and to Cl within 0.35 more. Two anions are bonded within 2.1 Å, or 2.3 with Cl. A metal's count of O leaves out an added O₂. Its bond to O is broken or made if it passes that length by 0.15 Å on both sides. Coordinates are in Å from the middle of the defect's anions, or from the O that has most of a lone hole, as are a form's distances to the chosen site and to other forms. The film's change leaves out any atom that is added or taken out, with its bonds.", "film's_making": "The film is modelled by 8 cubic, periodic and stoichiometric cells of 168 atoms, with no surface and no hydrogen of their own. A learned potential cooled each from a melt, at 10 K/ps from 1,900 to 700 K, at no pressure. r²SCAN relaxed the cells to zero pressure, though a cube keeps a shear stress of about 1 GPa, and aged them: it put a vacancy (neutral, and +2) or a proton at each O, or a hydride beside each metal atom, relaxed, undid that and relaxed again, and kept any form that was over 0.04 eV lower with no O–O or metal–metal bond. A wider search can still find lower ones. A sputtered or ALD film isn't made so, and its structure may differ.", "known_errors": "At 30 sites of ten such defects in three compositions, r²SCAN's search was repeated with up to twice the starts and other random shakes. Of their 55 forms, 51 kept their energy within 0.05 eV. The other four differed by 0.3 to 0.5 eV (20 to 35% of r²SCAN's mean gap), two each way, so a search can miss a lower form. In cells four times as large, relaxed again in r²SCAN at the lower cutoff and with no new search, 55 formation energies moved by 0.13 eV, and 39 levels by 0.12 (root mean squares; both about 9% of that gap). Those of charged added O, of two holes and of two trapped electrons moved by up to 0.5. At the same structures, 16 r²SCAN levels differed in VASP by 0.04 eV, and 47 formation energies by 0.08 (root mean squares; 3 and 6% of that gap).", "lab_check": "No energy or level of this defect in an amorphous film was compared with a measurement, so those and their trends with composition are unchecked. In crystals, the enthalpies of making Zn(OH)₂, GaOOH and In(OH)₃ from their metals' oxides and water vapour were compared with measured ones, at 298 K and with r²SCAN's harmonic modes. HSE06's were 20% off (0.14 eV for each H₂O; a root mean square), within our bar of 0.2 eV, DD-PBE0's 19%, HISS's 18% and r²SCAN's 6%. HSE06's changes between metals were off by 97% of the measured changes (0.2 eV), which misses our bar of 50%, mostly as it binds GaOOH's water too weakly. The other hybrids' were about as far off, and r²SCAN's by 25%.", "cell": {"atoms": "In42 Ga14 Zn14 O98", "side_Å": 12.91, "film's_density_g/cm³": 6.27}, "site": "cell 2, site 113, an O that was chosen beside its cell's widest void", "cell's_gap_eV": {"r²SCAN": 1.07, "HSE06": 2.12, "DD-PBE0": 2.9, "HISS": 3.01, "HSE06, relaxed": 2.19}, "charges": [{"charge": "0", "starting_structures": "177", "it_is": "two hydroxyls", "its_anions": [{"atom": "O", "its_metals_(and_how_many_O_each_has)": "In at 2.18 Å (6 O), In at 2.25 Å (6 O), In at 2.27 Å (5 O)", "Bader_charge_e": -1.26}, {"atom": "O", "its_metals_(and_how_many_O_each_has)": "In at 2.20 Å (5 O), In at 2.21 Å (6 O)", "Bader_charge_e": -1.23}], "hydrogen": [{"nearest_O_Å": 0.972, "next_O_Å": 2.1, "between_those_O_Å": 2.74, "nearest_O's_metals": "In at 2.18 Å (6 O), In at 2.25 Å (6 O), In at 2.27 Å (5 O)", "other_H_Å": 4.313, "Bader_charge_e": 0.58}, {"nearest_O_Å": 0.966, "next_O_Å": 2.7, "between_those_O_Å": 2.95, "nearest_O's_metals": "In at 2.20 Å (5 O), In at 2.21 Å (6 O)", "other_H_Å": 4.313, "Bader_charge_e": 0.56}], "from_the_chosen_site_Å": 1.9, "film's_change": {"furthest_move": "In by 0.49 Å"}, "its_own_atoms'_wavenumbers_cm⁻¹": [3748, 3615, 869, 809, 752, 628, 442, 372, 368, 332, 268, 198], "formation_energy_eV": {"r²SCAN": -1.56, "HSE06": -1.24, "DD-PBE0": -1.27, "HISS": -1.45, "HSE06, relaxed": -1.24}, "to_add_for_a_free_energy_eV": {"against": "0.01 bar of H₂O", "100 °C": 0.84}, "lowest_form_of_the_other_sort": {"it_is": "a whole molecule", "its_anions": [{"atom": "O", "its_metals_(and_how_many_O_each_has)": "In at 2.28 Å (6 O)", "Bader_charge_e": -1.27}], "hydrogen": [{"nearest_O_Å": 1.112, "next_O_Å": 1.33, "between_those_O_Å": 2.43, "nearest_O's_metals": "In at 2.28 Å (6 O)", "other_H_Å": 1.675, "Bader_charge_e": 0.63}, {"nearest_O_Å": 0.97, "next_O_Å": 2.41, "between_those_O_Å": 3.37, "nearest_O's_metals": "In at 2.28 Å (6 O)", "other_H_Å": 1.675, "Bader_charge_e": 0.59}], "from_the_chosen_site_Å": 2.46, "film's_change": {"furthest_move": "In by 0.21 Å"}, "atoms_within_3.5_Å_xyz": "O 0.00 0.00 0.00; H 0.94 -0.13 -0.20; H -0.06 0.85 0.71; In -1.25 0.73 -1.77; O -0.40 1.76 1.63; O 0.63 0.88 -2.73; O -0.94 2.69 -1.05; O 1.50 -2.12 -1.84; In -1.71 0.35 2.74; Ga -0.28 -2.34 -2.24; O -0.82 -3.14 -0.66; O -3.16 0.19 -1.08; O -1.57 -1.18 -2.73; O -2.87 -0.96 1.47; O 3.29 -0.04 -0.72; O 2.17 2.60 0.35; In 1.08 2.89 -1.53", "its_own_atoms'_wavenumbers_cm⁻¹": [3681, 1654, 1273, 1252, 786, 608, 349, 214, 155], "formation_energy_eV": {"r²SCAN": -1.25, "HSE06": -0.92, "DD-PBE0": -0.93, "HISS": -0.97, "HSE06, relaxed": -0.92}, "to_add_for_a_free_energy_eV": {"against": "0.01 bar of H₂O", "100 °C": 0.76}}}], "two_hydroxyls_over_the_whole_molecule_eV": {"r²SCAN": -0.31, "HSE06": -0.33, "DD-PBE0": -0.34, "HISS": -0.47, "HSE06, relaxed": -0.33}, "note_on_the_runs": "A run of rough relaxations has up to four, with the time of all and the steps of the longest.", "run_times": ["rough r²SCAN relaxations of a search, in our DFT code, 49 runs (168 to 171 atoms): 82 to 2,130 s each on 4 vCPUs (AMD EPYC, Intel Xeon).", "relaxations with a learned potential, and not DFT (171 atoms): 7 s on one shared H100.", "r²SCAN relaxation and single point, in our DFT code, 2 runs (171 atoms): 293 to 347 s each on 8 vCPUs (AMD EPYC 9755).", "single points in HSE06, DD-PBE0, HISS, with the search for lower states, in our DFT code, 2 runs (171 atoms): 42 to 50 s each on one H100.", "HSE06 relaxation and single point, in our DFT code, 2 runs (171 atoms): 23 to 26 s each on one H100.", "r²SCAN force constants by finite differences, in our DFT code, 3 runs (168 to 171 atoms): 560 to 1,618 s each on 8 vCPUs (AMD EPYC 9755, Intel Xeon).", "the molecule H₂O in each method, with its modes, in our DFT code (3 atoms): 463 s on 8 vCPUs (Intel Xeon).", "r²SCAN relaxation and single point, in our DFT code (168 atoms): 20 s on one H200.", "single points in HSE06, DD-PBE0, HISS, with the search for lower states, in our DFT code (168 atoms): 60 s on one H200.", "HSE06 relaxation and single point, in our DFT code (168 atoms): 28 s on one H200.", "single points in r²SCAN, HSE06, DD-PBE0, HISS, with the search for lower states, in our DFT code (168 atoms): 138 s on one H200.", "single points in HSE06, with the search for lower states, in our DFT code (168 atoms): 41 s on one H200."]}